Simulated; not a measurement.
{"formula": "Ba(OH)Cl", "space_group": "Pnma", "property": "Seebeck coefficient against doping and temperature", "of": {"carriers": "holes"}, "method": {"name": "Boltzmann equation at a constant relaxation time, on r²SCAN's bands with spin–orbit coupling", "program": "The DFT code and BoltzTraP2 26.3.1", "known_error": "In our only tests with gaps over 1 eV in r²SCAN, on three oxides and TiCoSb, whose gaps reach 2.2 eV, it fell short of all 14 measured coefficients, typically by a third. Our checks add no k-points between the lines that a note describes, so a value can occasionally be off by several times what they show, above all where many bands cross near an edge, as in a supercell."}, "notes": ["Each mass is that of one parabolic band with as many holes and the same conductivity or Seebeck coefficient.", "The values without an axis are for grains of all orientations side by side.", "While one sign of carrier conducts, the coefficient depends on how the relaxation time changes with energy, and not on its length. The second set of values has scattering in proportion to the density of states, which in doped crystals missed measurements by more, nearly always falling short, and sometimes had the wrong sign.", "Doping only moves the Fermi level in the static crystal's bands, which is crude at 10²¹ per cm³. Phonon drag and polarons are left out, and whether the crystal can be so doped or so heated isn't calculated.", "The remaining notes are on the crystal's structure and ground state.", "The gap in r²SCAN is typically 20 to 30% too narrow, by our tests."], "caution": "Some of these results are doubtful; see the notes after them.", "structure": {"cell": {"a": 7.398, "b": 4.709, "c": 8.342}, "sites": [["Ba", "4c", 0.1886, 0.25, 0.1102], ["O", "4c", 0.3369, 0.25, 0.4281], ["H", "4c", 0.2106, 0.25, 0.4577], ["Cl", "4c", 0.493, 0.25, 0.8303]], "relaxed_in": "r²SCAN", "starting_structure": "a calculated one from the Materials Project"}, "values": {"net_doping_per_cm3": [1e+18, 1e+19, 1e+20, 1e+21], "seebeck_coefficient_microvolt_per_K": {"300 K": [741, 543, 346, 159], "600 K": [817, 619, 421, 224], "900 K": [856, 657, 459, 261]}, "seebeck_coefficient_with_scattering_by_density_of_states_microvolt_per_K": {"300 K": [648, 450, 258, 92], "600 K": [757, 558, 361, 169], "900 K": [812, 613, 415, 219]}, "seebeck_coefficient_by_axis_microvolt_per_K": {"a": {"300 K": [null, null, null, 168], "600 K": [820, 622, 423, 226], "900 K": [861, 663, 465, 267]}, "b": {"300 K": [739, 541, 344, 161], "600 K": [823, 624, 426, 231], "900 K": [861, 662, 464, 266]}, "c": {"300 K": [null, null, null, 154], "600 K": [810, 612, 414, 217], "900 K": [848, 649, 451, 253]}}, "conductivity_over_relaxation_time_1e18_per_ohm_m_s": {"300 K": [0.0095, 0.095, 0.93, 8.1], "600 K": [0.0055, 0.055, 0.55, 5.0], "900 K": [0.0037, 0.037, 0.36, 3.4]}, "conductivity_over_relaxation_time_by_axis_1e18_per_ohm_m_s": {"a": {"300 K": [null, null, null, 4.8], "600 K": [0.0033, 0.033, 0.32, 3.0], "900 K": [0.0022, 0.022, 0.22, 2.1]}, "b": {"300 K": [0.011, 0.11, 1.1, 9.2], "600 K": [0.0065, 0.065, 0.64, 5.9], "900 K": [0.0044, 0.044, 0.44, 4.2]}, "c": {"300 K": [null, null, null, 10], "600 K": [0.0068, 0.068, 0.67, 6.1], "900 K": [0.0044, 0.044, 0.43, 4.1]}}, "fermi_level_below_the_valence_band_top_eV": {"300 K": [-0.15, -0.09, -0.03, 0.04], "600 K": [-0.38, -0.26, -0.14, -0.02], "900 K": [-0.63, -0.46, -0.28, -0.09]}, "conductivity_mass_in_electron_masses": {"300 K": [3.0, 3.0, 3.0, 3.5], "600 K": [5.1, 5.1, 5.2, 5.6], "900 K": [7.7, 7.7, 7.7, 8.2]}, "seebeck_mass_in_electron_masses": {"300 K": [6.8, 6.8, 6.8, 6.7], "600 K": [6.1, 6.1, 6.1, 5.9], "900 K": [5.5, 5.5, 5.5, 5.3]}, "highest_power_factor_over_relaxation_time_1e10_W_per_m_K2_s": {"300 K": 21, "600 K": 25, "900 K": 23}, "doping_at_that_power_factor_per_cm3": {"300 K": 8e+20, "600 K": 1e+21, "900 K": 1e+21}, "seebeck_coefficient_at_that_power_factor_microvolt_per_K": {"300 K": 174, "600 K": 224, "900 K": 261}, "gap_of_these_bands_eV": 5.63}, "ground_state": {"method": "r²SCAN", "program": "dft", "energy_above_hull_meV_per_atom": 0, "magnetic_order": "none"}, "notes_on_the_results": {"notes": ["The bands have a gap of 5.63 eV, against a gap of 5.65 eV without spin–orbit coupling.", "Within 0.3 eV of their top, the valence bands have maxima at Γ (one valley), at a point near k = (0, 0.25, 0.5) (2 valleys, 0.04 eV lower), at a point near k = (0, 0.38, 0) (2 valleys, 0.07 eV lower), at Γ (one valley, 0.08 eV lower) and further off at other points. Here k is in the reciprocal axes of the conventional cell. Valleys with a barrier of under 15 meV between them count as one. Where two bands cross, the interpolation can make the crossing look like a valley.", "The sums count the calculated bands' states within 1.2 eV of the band edges, with BoltzTraP2's limit on the Fermi function's argument (fd._FD_XMAX) set to 60. For the second set, our script finds the mean squared velocity at each energy in bins of 0.005 meV, on up to eight randomly shifted k-meshes.", "BoltzTraP2 interpolated the bands from 371 k-points that symmetry leaves distinct, and misses further points near the edges by about 1 meV. The crystal's lattice planes lie up to 8.3 Å apart, so each k-point near a band edge was put on a line of 12 across the zone, at right angles to those planes. As a check, the sums were repeated with lines of half as many, and with a Fourier series that is smoother from one line to the next, each time with other random shifts. That changes the given tables of Seebeck coefficients and conductivities by 5% or less, with a coefficient's size taken as at least 86 μV/K and at most 500. Any that it changes by over 5%, or doesn't give, is null, as is an axis's coefficient wherever its conductivity is. So is any mass or power factor that rests on one, or itself changes by over 10%, or whose best doping isn't settled.", "The highest power factor is sought among the dopings of 10¹⁷ to 10²¹ per cm³ that give the coefficient the carriers' own sign, and leave the Fermi level within 0.5 eV of the gap. At 600 and 900 K it is still rising at one of those limits."]}, "run_times": {"this_property": ["r²SCAN+SOC single point with band energies, 3 runs (16 atoms, 45 k-points): from 13 s (bands at 27 k-points) to 21 s (bands at 85 k-points) on 16 vCPUs (AMD EPYC), summing to 50 s.", "r²SCAN+SOC single point with band energies, 2 runs (16 atoms, 45 k-points): 74 s (bands at 129 k-points) and 77 s (bands at 128 k-points) on 16 vCPUs (Intel Xeon).", "BoltzTraP2, band interpolation and Boltzmann transport, 3 runs (16 atoms, 18 bands): from 29 s to 33 s (both of those: 371 irreducible k-points) on 4 vCPUs (AMD EPYC), summing to 94 s.", "BoltzTraP2, band interpolation and search for valleys (16 atoms, 18 bands, 120 irreducible k-points): 3 s on 4 vCPUs (AMD EPYC).", "Together these used 60 vCPU-minutes."]}}